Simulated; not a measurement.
{"formula": "Ba2MnB6O12", "space_group": "R-3", "property": "refractive index and optical absorption", "method": {"name": "r²SCAN+U by independent particles, moved to HSE06's gap, without excitons, local fields, phonons or spin–orbit coupling", "program": "dft", "known_error": "We have no test on magnets, and in our tests on 54 other crystals with direct gaps over 1.2 eV, it missed the refractive index measured below the gap by 3% on average."}, "notes": ["In a magnet one shift for all transitions is crude, and those within an ion's own shell, which colour many such crystals, are missing.", "The onsets share the error of HSE06's gap. We have no test on such salts of divalent manganese, and in our tests on ten ionic halides without moments, to which it gave 4 to 6 eV, HSE06 was 1.1 to 2.6 eV narrower than the measured band gap.", "The remaining notes are on the crystal's structure and ground state.", "In our tests on oxides of divalent Mn or Ni, the gap in r²SCAN with a U was mostly too narrow, by up to 1.8 eV.", "r²SCAN+U can choose the wrong magnetic order, or give one to a crystal that really has none."], "caution": "The crystal's structure or ground state is in some doubt; see the notes after the results.", "values": {"refractive_index_at_long_wavelengths": 1.69, "electronic_permittivity": 2.85, "refractive_index_at_589_nm": 1.7, "refractive_index_at_589_nm_by_polarisation": {"across c": 1.73, "along c": 1.64}, "birefringence_at_long_wavelengths": 0.086, "birefringence_at_589_nm": 0.089, "abbe_number": 64, "onset_of_direct_absorption_at_1_per_μm_eV": 5.91, "onset_above_band_gap_eV": 0.79, "onset_of_direct_absorption_at_10_per_μm_eV": 7.63, "direct_absorption_at_589_nm_per_μm": 0, "efficiency_of_an_ideal_solar_cell_0.5_μm_thick_by_direct_absorption_percent": 0.0}, "structure": {"cell": {"a": 7.118, "c": 16.914}, "sites": [["Ba", "6c", 0, 0, 0.2106], ["Mn", "3a", 0, 0, 0], ["B", "18f", 0.0523, 0.2217, 0.5873], ["O", "18f", 0.0023, 0.7598, 0.0828], ["O", "18f", 0.0497, 0.2133, 0.4114]], "relaxed_in": "r²SCAN+U (U = 1.7 eV on Mn)", "starting_structure": "a measured one from the Crystallography Open Database"}, "ground_state": {"method": "r²SCAN+U", "program": "dft", "energy_above_hull_meV_per_atom": 0, "magnetic_order": "ferromagnetic", "kind_of_order_is_decided_in_this_method": false}, "notes_on_the_results": {"notes": ["Every transition is moved up by 0.98 eV, which makes the least direct gap 5.38 eV, as in HSE06. The band gap in HSE06 is 5.12 eV, and without phonons nothing is absorbed between the two.", "The transition across r²SCAN+U's least direct gap, at Γ, is forbidden or nearly so: its Kane energy 2|p|²/m is under 0.01 eV. The first transition at that point whose mean Kane energy is 1 eV or more lies 2.03 eV higher.", "Direct absorption that is under 1 per μm, but can still matter in a thick piece, begins at the least direct gap of 5.38 eV.", "Up to 12 eV, the mean ε₂, smoothed, has peaks of 3.6 at 10.0 eV and 3.2 at 11.3 eV.", "The remaining notes are on the crystal's structure and ground state.", "The magnetic order is undecided, since the lowest states are too close to rank with confidence.", "The gap depends on the order: in r²SCAN+U and on the same k-points, another state, with opposed spins and no net moment, has a gap that is 0.11 eV wider."]}, "run_times": {"this_property": ["HSE06 single point with band energies (21 atoms, 3×3×3 k-mesh, bands at 1 k-point, spin-polarised): 99 s on 16 vCPUs (Intel Xeon).", "r²SCAN+U single point with independent-particle optics, 2 runs (21 atoms, 6×6×6 k-mesh, spin-polarised): 42 s (1 k-point for the optics, 50 empty bands) and 5.5 min (72 empty bands) on 16 vCPUs.", "Together these used 2.1 vCPU-hours."]}}